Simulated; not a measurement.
{"formula": "Zr4CoIr", "space_group": "I422", "property": "Mössbauer parameters", "of": {"nucleus": "193Ir"}, "method": {"name": "r²SCAN", "program": "dft", "known_error": "These runs use the DFT code's usual PAW data, as the ground state did."}, "notes": ["The hyperfine field rests on the calculated magnetic order, leaves out its orbital and dipolar parts, which can be as large, and isn't given as a value. It has hardly been tested at this nucleus, and may be several times off.", "Spin–orbit coupling is left out, which can move the gradients at and beside Ir. In our tests it moved some heavy elements' by next to nothing, and Bi's in Bi₂Se₃ by over half.", "The gradients are those of the magnetic state, whose order, uneven filling of the orbitals or slight distortion can give a site a gradient or an asymmetry that the structure's symmetry forbids.", "The remaining notes are on the crystal's structure and ground state.", "r²SCAN puts the magnetic metals Cr, Fe and Co too low in energy beside many of their compounds, so one that has been made can seem unstable, most of all where that element is among its competing phases.", "r²SCAN can give a metal moments that are too large, or that the real one lacks, and can choose the wrong order."], "values": {"sites": {"Ir": {"isomer_shift_mm_per_s": 2.78, "quadrupole_splitting_mm_per_s": -2.67, "Vzz_1e21_V_per_m2": -17.3, "asymmetry": 0.02, "Vzz_axis": "along c (towards a neighbouring Co)", "contact_hyperfine_field_T": null}}}, "structure": {"cell": {"a": 6.438, "c": 5.651}, "sites": [["Zr", "8j", 0.173, 0.673, 0.25], ["Co", "2a", 0, 0, 0], ["Ir", "2b", 0, 0, 0.5]], "relaxed_in": "r²SCAN", "starting_structure": "a calculated one from the Alexandria database"}, "ground_state": {"method": "r²SCAN", "program": "dft", "energy_above_hull_meV_per_atom": 43, "magnetic_order": "antiferromagnetic"}, "notes_on_the_results": {"notes": ["The parameters are for atoms at rest. Velocities are for the γ ray of 73 keV. The splitting has the sign of eQVzz, for the ground level's tabulated quadrupole moment Q of +751 mb (Stone, IAEA, INDC(NDS)-0833, 2021).", "At Ir the calculation gives a contact hyperfine field of zero.", "By Löwdin's projections in the DFT code, Ir's d orbitals hold 7.99 electrons, and dxy + dx²−y² − (dxz + dyz)/2 − dz² is +0.03, with z along the axis of Vzz. These counts move charge from anions to cations, so they compare only between sites with like neighbours, and to about 0.03 electron. A positive imbalance makes Vzz more positive, but uneven p orbitals, which aren't counted, often outweigh it.", "The isomer shift is against Ir metal, from the density at the nucleus by a straight line that is fitted to the measured shifts of 7 sites. So few sites make the known error itself unsure, and five of them are complex ions, which we calculated in salts of our own choice."]}, "run_times": {"this_property": ["r²SCAN single point with electric field gradients (24 atoms, 432 k-points, spin-polarised): 3.8 min on 16 vCPUs (Intel Xeon).", "r²SCAN single point with electric field gradients on a coarser k-mesh as a check (24 atoms, 192 k-points, spin-polarised): 2.8 min on 16 vCPUs (Intel Xeon).", "r²SCAN single point (24 atoms, 192 k-points, spin-polarised): 2.0 min on 16 vCPUs (AMD EPYC).", "Together these used 2.3 vCPU-hours."]}}